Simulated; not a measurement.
{"formula": "Ni2FeSbO6", "space_group": "R3", "property": "Mössbauer parameters", "of": {"nucleus": "121Sb"}, "method": {"name": "r²SCAN", "program": "dft", "known_error": "In our tests its isomer shifts missed 16 measured ones by 0.5 mm/s on average, and its quadrupole couplings missed 83 measured ones of various elements, three of them Sb's, by 10% in the median."}, "notes": ["Those differ slightly, which adds to the error of any difference between the runs, and can by itself fail a check.", "The parameters are for atoms at rest. Velocities are for the γ ray of 37.13 keV. They are calculated without the U, on the structure and in the magnetic order that r²SCAN+U gave. The coupling is eQVzz, for the ground level's tabulated quadrupole moment Q of −543 mb (Stone, IAEA, INDC(NDS)-0833, 2021).", "The hyperfine field rests on the calculated magnetic order, leaves out its orbital and dipolar parts, and isn't given as a value. At Sb in Pd₂MnSb it was 15% too large (Phys. Rev. C 13, OSTI 7362589).", "The isomer shift is against InSb, from the density at the nucleus by a straight line that is fitted to the measured shifts of 16 sites. In our tests that line put InSb itself at +0.47 mm/s, and not at zero. How well it ranks similar crystals hasn't been tested.", "Spin–orbit coupling is left out, which can move the gradients at and beside Sb. In our tests it moved some heavy elements' by next to nothing, and Bi's in Bi₂Se₃ by over half.", "The gradients are those of the magnetic state, whose order, uneven filling of the orbitals or slight distortion can give a site a gradient or an asymmetry that the structure's symmetry forbids.", "The remaining notes are on the crystal's structure and ground state.", "In our tests on oxides, the gap in r²SCAN with a U missed measured ones by 0.5 eV on average, and was about as often too wide as too narrow.", "r²SCAN+U can choose the wrong magnetic order, or give one to a crystal that really has none."], "values": {"sites": {"Sb": {"isomer_shift_mm_per_s": 7.21, "quadrupole_coupling_mm_per_s": -0.95, "Vzz_1e21_V_per_m2": 2.17, "asymmetry": 0, "Vzz_axis": "along c", "contact_hyperfine_field_T": null}}}, "structure": {"cell": {"a": 5.121, "c": 13.84}, "sites": [["Ni", "3a", 0, 0, 0], ["Ni", "3a", 0, 0, 0.4944], ["Fe", "3a", 0, 0, 0.2048], ["Sb", "3a", 0, 0, 0.6981], ["O", "9b", 0.0356, 0.3519, 0.7664], ["O", "9b", 0.0374, 0.6773, 0.2686]], "relaxed_in": "r²SCAN+U (U = 2.4 eV on Ni and 2.5 eV on Fe)", "starting_structure": "a calculated one from the Alexandria database"}, "ground_state": {"method": "r²SCAN+U", "program": "dft", "energy_above_hull_meV_per_atom": 21, "magnetic_order": "antiferromagnetic"}, "notes_on_the_results": {"notes": ["At Sb the calculation gives a contact hyperfine field of size 8.3 T.", "By Löwdin's projections, Sb's valence shell holds 1.03 s and 1.79 p electrons, of which the p orbital along the axis of Vzz holds 0.60 electrons, and the two across it 0.60 each on average. These counts move charge from anions to cations, so they compare only between sites with like neighbours, and to about 0.03 electron. In our tests an imbalance of under 0.2 electron followed the gradient poorly. In a few test crystals an s electron was worth about −19 mm/s of shift, and a p electron +1."]}, "run_times": {"this_property": ["r²SCAN single point (20 atoms, 49 k-points, spin-polarised): 18 s on 4 vCPUs (AMD EPYC).", "r²SCAN single point (20 atoms, 242 k-points, spin-polarised): 21 s on 16 vCPUs (AMD EPYC).", "r²SCAN single point with electric field gradients (20 atoms, 242 k-points, spin-polarised): 26 s on 16 vCPUs (AMD EPYC).", "r²SCAN single point (20 atoms, 242 k-points, spin-polarised): 37 s on 16 vCPUs (AMD EPYC).", "Together these used 24 vCPU-minutes."]}}